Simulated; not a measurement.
{"formula": "GaSnBrCl4", "space_group": "C2/m", "property": "orbital make-up of the electronic states", "method": {"name": "r²SCAN+rVV10, with Löwdin's projections of the states", "program": "our DFT code", "known_error": "In our tests on 61 crystals, our DFT code and VASP agreed within 0.05 eV on a centre and 1 point on a share nine times in ten, but another choice of orbitals often changes a share by 10 to 60% of itself, and typically moves a centre by 0.1 eV, or by 0.3 for an early metal's d and 0.7 for a metal's p."}, "notes": ["Our DFT code projects the states on free atoms' orbitals, made orthogonal by Löwdin's method, and our own script averages over energy, so counts and shares are approximate.", "A shell's centre is the mean energy of the middle 80% of its filled states, over all its element's atoms, and its marks are the means around their 10% and 90% points. Its count includes its share of the bonds, so a formally empty shell has one too.", "Energies are from the valence-band top, and states are counted down to −17 eV. A shell may have gaps between its marks, so its centre is a mean and needn't be a level. Weight in a distant band can pull a mark far out, and the centre too.", "The shares of the highest filled and the lowest empty state are means over any states that are degenerate with them. Those within 0.3 eV can differ, since a flatter band nearby can outweigh that state.", "The rest of the states lies in shells that aren't named, such as most elements' outer s, or in no orbital, as between the atoms.", "These states are calculated without spin–orbit coupling, which would split Br 4p and Sn 5p.", "The remaining notes are on the crystal's structure and ground state.", "The gap of a halide in r²SCAN+rVV10 is typically 25 to 35% too narrow, by our tests."], "values": {"filled_shells": {"Ga 4s": {"electrons_per_atom": 0.9, "centre_eV": -8.9, "lower_mark_eV": -15.6, "upper_mark_eV": -5.6}, "Ga 4p": {"electrons_per_atom": 1.5, "centre_eV": null, "lower_mark_eV": null, "upper_mark_eV": -3.0}, "Sn 5s": {"electrons_per_atom": 1.9, "centre_eV": -4.48, "lower_mark_eV": -7.4, "upper_mark_eV": -0.3}, "Sn 5p": {"electrons_per_atom": 1.4, "centre_eV": null, "lower_mark_eV": null, "upper_mark_eV": -0.9}, "Br 4p": {"electrons_per_atom": 5.3, "centre_eV": -1.75, "lower_mark_eV": -4.1, "upper_mark_eV": -0.8}, "Cl 3p": {"electrons_per_atom": 5.4, "centre_eV": -2.57, "lower_mark_eV": -4.8, "upper_mark_eV": -1.5}}, "shares_within_0.3_eV_of_the_valence_band_top_percent": {"Br 4p": 32, "Cl 3p": 30, "Sn 5s": 28, "Sn 5p": 8, "the rest": 1}, "shares_within_0.3_eV_of_the_conduction_band_bottom_percent": {"Sn 5p": 49, "Ga 4s": 19, "Cl 3p": 14, "Br 4p": 3, "Ga 4p": 2, "the rest": 12}, "shares_of_the_highest_filled_state_percent": {"Cl 3p": 34, "Br 4p": 29, "Sn 5s": 28, "Sn 5p": 7, "the rest": 1}, "shares_of_the_lowest_empty_state_percent": {"Sn 5p": 51, "Ga 4s": 19, "Cl 3p": 14, "Ga 4p": 2, "Br 4p": 1, "the rest": 13}}, "structure": {"cell": {"a": 11.614, "b": 9.043, "c": 9.533, "beta": 114.28}, "sites": [["Ga", "4i", 0.1396, 0, 0.3381], ["Sn", "4i", 0.438, 0, 0.7636], ["Br", "4i", 0.3316, 0, 0.9695], ["Cl", "4i", 0.1588, 0, 0.5761], ["Cl", "4i", 0.3315, 0, 0.3547], ["Cl", "8j", 0.0245, 0.1862, 0.2056]], "relaxed_in": "r²SCAN+rVV10", "starting_structure": "a calculated one from the Alexandria database"}, "ground_state": {"method": "r²SCAN+rVV10", "program": "our DFT code", "energy_above_hull_meV_per_atom": 32, "magnetic_order": "none"}, "notes_on_the_results": {"notes": ["Part of Ga 4p lies far down, among the s bands, which pull its lower mark down to −15.7 eV, and can pull its centre too, which comes out at −7.93 eV, so neither is given as a value.", "Part of Sn 5p lies far down, among the s bands, which pull its lower mark down to −14.5 eV, and can pull its centre too, which comes out at −4.16 eV, so neither is given as a value."]}, "run_times": {"this_property": ["Our DFT code, r²SCAN+rVV10 single point with density of states (14 atoms, 48 k-points, 448-point k-mesh for the density of states): 21 s on 16 vCPUs (AMD EPYC)."]}}